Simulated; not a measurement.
{"material": "amorphous In₈₁Ge₁₉ oxide", "family": "amorphous oxide semiconductors", "design": {"base": "In", "second": "Ge", "second_percent": 19, "third": null, "third_percent": 0, "fourth": null, "fourth_percent": 0}, "nominal_atomic_percent": {"Ge": 7.32, "In": 31.21, "O": 61.46}, "method": "The learned potential PET-MAD-S 1.6 cooled 6 melts of about 102 atoms (starting temperature 3000 to 3500 K) at 67 to 77 K/ps, with its pressure corrected to DFT's, to 45% of their starting temperature, and then to 300 K in a few ps. r²SCAN+rVV10 then relaxed each glass's atoms and volume at 0 K. Springs kept the hot anions from pairing. So fast a quench leaves more disorder than a real glass has, and the composition may really crystallise or unmix. VASP then calculated the cells in r²SCAN+rVV10 at one k-point, without spin. A cell counts as relaxed if no force is over 0.15 eV/Å. A learned potential proposes how the ions follow a strain or a field, and directions in which it slides are pinned. That can leave one cell's modulus a fifth too high. The moduli are Voigt's averages, an upper bound. Neighbours are counted within 1.32 times the cation's usual distance to its three nearest anions, and their means are over the cations. The mean bond length averages each kind of bond's median. The formation energy is from the elements' crystals and molecules, whose runs had their own cutoff and k-meshes, with no correction. The electrons' responses are plain r²SCAN's. ε∞ is from our DFT code, by perturbation theory on a 3×3×3 mesh, with the cells as VASP had relaxed them. The ions' part of κ is VASP's, with Born charges from a finite field at one k-point. The spectrum is VASP's, of independent electrons on a 3×3×3 mesh, with the empty bands raised by HSE06's shift. Tauc's line is fitted where α is 30,000 to 200,000 per cm, and no gap is given where it ends well below the cells' lowest transitions. The index is at 633 nm, from our DFT code's ε∞, with that spectrum's dispersion.", "check_against_measurements": {"summary": "Against measurements on dense films and bulk glasses of oxides and oxynitrides, this method's mean error, and its root-mean-square error in a change, were: density 1% low and 5% (45 cases); Young's modulus 18% low and 21% (29 cases); index 1% high and 3% (34 cases); dielectric constant κ 3% low and 37% (76 cases); Tauc gap 13% low and 23% (31 cases, and 1 with no value). Over amorphous materials of all sorts, they were 1% high and 2% for 50 bond lengths, and 1% high and 13% for 53 coordination numbers. No formation energy or thermal conductivity was compared. Those cases had ε∞ from VASP's finite field at one k-point, so the index and κ with our DFT code's ε∞ haven't been compared with measurements.", "properties": {"density": {"bar": "met", "least_change_taken_as_resolved": "12%"}, "Young's modulus": {"bar": "missed, with an error in a change of 21% (23% among films), against a bar of 11% and 64% for predicting no change", "least_change_taken_as_resolved": "26%"}, "refractive index": {"bar": "missed, with an error in a change of 4.1% among films, against a bar of 3.5% and 19% for predicting no change", "least_change_taken_as_resolved": "7%"}, "dielectric constant κ": {"bar": "missed, with an error in a change of 37% (45% among films), against a bar of 15% and 90% for predicting no change", "least_change_taken_as_resolved": "57%"}, "mean bond length": {"bar": "missed, with an error in a change of 2.7% among films, against a bar of 2% and 22% for predicting no change", "least_change_taken_as_resolved": "4%"}, "mean coordination number": {"bar": "missed, with an error in a change of 13% (15% among films), against a bar of 10% and 69% for predicting no change", "least_change_taken_as_resolved": "17%"}}}, "density_g_per_cm3": {"mean": 6.567, "standard_error": 0.043, "cells": 6}, "youngs_modulus_gpa": {"mean": 103.033, "standard_error": 4.61, "cells": 5}, "refractive_index": {"mean": 2.122, "standard_error": 0.007, "cells": 4}, "static_dielectric_constant": {"mean": 16.31, "standard_error": 0.662, "cells": 4}, "mean_coordination": {"mean": 5.603, "standard_error": 0.032, "cells": 6}, "mean_bond_length_angstrom": {"mean": 2.116, "standard_error": 0.004, "cells": 6}, "formation_energy_ev_per_atom": {"mean": -1.789, "standard_error": 0.005, "cells": 6}, "reuss_lower_bound_on_youngs_modulus_gpa": 90.125, "neighbours": {"Ge": {"O": {"number": 4.378, "median_distance_angstrom": 1.784}}, "In": {"O": {"number": 5.891, "median_distance_angstrom": 2.174}}, "O": {"Ge": {"number": 0.521, "median_distance_angstrom": 1.784}, "In": {"number": 2.992, "median_distance_angstrom": 2.174}}}, "notes_on_the_results": {"remarks": ["Cell 3 gave no elastic constants. They came out unstable, which this method's noise can cause.", "HSE06's highest filled and lowest empty levels at Γ, which may be a defect's, lie 2.28, 2.27, 2.35, 2.36 eV apart in the cells. It puts the six levels on each side of the gap 1.09 eV further apart, on average, than r²SCAN does.", "No Tauc gap is given, since the fitted line ends below the cells' lowest transitions.", "The cells' own indices are 2.122, 2.123, 2.139, 2.104, and those cells' mean density is 6.538 g/cm³."]}, "run_times": ["r²SCAN response to a field in our DFT code, 4 runs (101 to 104 atoms): 28 to 32 s each on one H100."]}